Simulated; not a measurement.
{"series": "Core levels after adsorption of the compounds MCl4 on AlN(0001), with three F for every four top Al atoms", "what_changes": "the central atom M", "about": "These values are gathered from the members' own records, and the series may have further members that aren't given here. A pair of members is compared in the methods that have both. The methods disagree on it if two put it in opposite orders, each by more than any stated margin, and it's otherwise too close to tell if one is within that margin. Signs are counted likewise. A percentage is null where the mean size is within the margin. Agreement between methods doesn't show that they're right.", "quantities": [{"quantity": "shift of the named atom's line from the free molecule's, in eV", "methods_and_checks": ["Plane-wave PAW DFT in VASP 6.6.1, as the difference of total energies with and without a core hole, corrected on a surface for the hole's periodic images. Each functional takes the same structure, which r²SCAN+rVV10 in our DFT code relaxed, mostly from a learned potential's proposal. Each element's binding energies are tied to one measured line, so the functionals' agreement on their size shows little, and it's their changes between members that test them. The runs have a frozen core, and on our test molecules r²SCAN's 2p shifts of Al, Si, P and S were on average 6 to 7% larger than all-electron PySCF's, by up to 0.6 eV, and some metals' were off by as large a share or more. A small shift whose initial- and final-state parts nearly cancel can be off by a larger one. A member with unlike atoms of an element gives the sort that its note names. Unless the quantity names an element, that atom can be of another element from one member to the next, as the one that binds comes first. Outside metals each face has its own zero, its vacuum level, so a change of binding energy between faces includes that of their potentials, and spectra wouldn't show it as it stands. Members can differ in their site and coverage, and their own records have the known errors."], "members": [{"member": "SiCl4", "note": "2p3/2 of Si in SiCl4, bonded to 4 Cl, and to F of the surface; counted from free SiCl4's Si bonded to 4 Cl; its own record has a doubt; its sort is unchecked against measurements", "r²SCAN": 0.91, "HSE06": 1.01, "PBEsol": 0.8}, {"member": "TiCl4", "note": "2p3/2 of Ti in TiCl4, bonded to 4 Cl, and to 2 F of the surface; counted from free TiCl4's Ti bonded to 4 Cl; its own record has a doubt; its sort is unchecked against measurements. Its energy was slow to settle, probably as electrons drifted into a level that the hole pulls down, so every functional's value may include some or all of that transfer. Its values, but for PBEsol's, are from a second start, which stops sooner, with less transfer of electrons, and where a transfer is real the first may be the better.", "HSE06": 0.13, "PBEsol": -0.12}, {"member": "ZrCl4", "note": "3d5/2 of Zr in ZrCl4, bonded to 4 Cl, and to 2 F of the surface; counted from free ZrCl4's Zr bonded to 4 Cl; its own record has a doubt; its sort is unchecked against measurements", "r²SCAN": -0.15, "HSE06": -0.09, "PBEsol": -0.2}, {"member": "HfCl4", "note": "4f7/2 of Hf in HfCl4, bonded to 4 Cl, and to 2 F of the surface; counted from free HfCl4's Hf bonded to 4 Cl; its own record has a doubt; its sort is unchecked against measurements", "r²SCAN": -0.29, "HSE06": -0.24, "PBEsol": -0.35}]}, {"quantity": "Cl 2p3/2 binding energy from the clean face's vacuum level, in eV", "methods_and_checks": ["Plane-wave PAW DFT in VASP 6.6.1, as the difference of total energies with and without a core hole, corrected on a surface for the hole's periodic images. Each functional takes the same structure, which r²SCAN+rVV10 in our DFT code relaxed, mostly from a learned potential's proposal. Each element's binding energies are tied to one measured line, so the functionals' agreement on their size shows little, and it's their changes between members that test them. The runs have a frozen core, and on our test molecules r²SCAN's 2p shifts of Al, Si, P and S were on average 6 to 7% larger than all-electron PySCF's, by up to 0.6 eV, and some metals' were off by as large a share or more. A small shift whose initial- and final-state parts nearly cancel can be off by a larger one. A member with unlike atoms of an element gives the sort that its note names. Unless the quantity names an element, that atom can be of another element from one member to the next, as the one that binds comes first. Outside metals each face has its own zero, its vacuum level, so a change of binding energy between faces includes that of their potentials, and spectra wouldn't show it as it stands. Members can differ in their site and coverage, and their own records have the known errors."], "members": [{"member": "SiCl4", "note": "2p3/2 of Cl in SiCl4, bonded to Si, and to Al of the surface; the mean of 2 at 206.03 and 1 at 207.05 in r²SCAN; its own record has a doubt; its sort is unchecked against measurements", "r²SCAN": 206.37, "HSE06": 206.41, "PBEsol": 206.33}, {"member": "TiCl4", "note": "2p3/2 of Cl in TiCl4, bonded to Ti, and to Al of the surface; its own record has a doubt; its sort is unchecked against measurements", "r²SCAN": 205.52, "HSE06": 205.57, "PBEsol": 205.5}, {"member": "ZrCl4", "note": "2p3/2 of Cl in ZrCl4, bonded to Zr, and to Al of the surface; its own record has a doubt; its sort is unchecked against measurements", "r²SCAN": 205.58, "HSE06": 205.62, "PBEsol": 205.56}, {"member": "HfCl4", "note": "2p3/2 of Cl in HfCl4, bonded to Hf, and to Al of the surface; its own record has a doubt; its sort is unchecked against measurements", "r²SCAN": 205.64, "HSE06": 205.67, "PBEsol": 205.62}], "agreement": {"margin": 0.1, "all methods": {"on_each_member's_sign": {"agree": 4, "disagree": 0}, "on_each_pair's_order": {"agree": 3, "disagree": 0, "too_close_to_tell": 3}}, "HSE06 against r²SCAN": {"on_each_member's_sign": {"agree": 4, "disagree": 0}, "on_each_pair's_order": {"agree": 3, "disagree": 0, "too_close_to_tell": 3}, "mean_absolute_difference_as_percent_of_the_mean_size": 0.0, "mean_absolute_difference_in_changes_between_members_as_percent_of_their_mean_size": 2.3}, "PBEsol against r²SCAN": {"on_each_member's_sign": {"agree": 4, "disagree": 0}, "on_each_pair's_order": {"agree": 4, "disagree": 0, "too_close_to_tell": 2}, "mean_difference": -0.025, "mean_absolute_difference_as_percent_of_the_mean_size": 0.0, "mean_absolute_difference_in_changes_between_members_as_percent_of_their_mean_size": 2.3}}}, {"quantity": "shift from the substrate's own line, of a surface atom that the species has changed, in eV", "methods_and_checks": ["Plane-wave PAW DFT in VASP 6.6.1, as the difference of total energies with and without a core hole, corrected on a surface for the hole's periodic images. Each functional takes the same structure, which r²SCAN+rVV10 in our DFT code relaxed, mostly from a learned potential's proposal. Each element's binding energies are tied to one measured line, so the functionals' agreement on their size shows little, and it's their changes between members that test them. The runs have a frozen core, and on our test molecules r²SCAN's 2p shifts of Al, Si, P and S were on average 6 to 7% larger than all-electron PySCF's, by up to 0.6 eV, and some metals' were off by as large a share or more. A small shift whose initial- and final-state parts nearly cancel can be off by a larger one. A member with unlike atoms of an element gives the sort that its note names. Unless the quantity names an element, that atom can be of another element from one member to the next, as the one that binds comes first. Outside metals each face has its own zero, its vacuum level, so a change of binding energy between faces includes that of their potentials, and spectra wouldn't show it as it stands. Members can differ in their site and coverage, and their own records have the known errors."], "members": [{"member": "SiCl4", "note": "2p3/2 of surface Al bonded to 3 N, and to Cl of the species; its own record has a doubt; its sort is unchecked against measurements. Its polar slab has a field that, by a PBEsol test of one ending, lowers the top's lines against the substrate's own by roughly 0.55 eV, which can be most of a shift.", "r²SCAN": 0.51, "HSE06": 0.52, "PBEsol": 0.47}, {"member": "TiCl4", "note": "2p3/2 of surface Al bonded to 3 N, and to Cl of the species; its own record has a doubt; its sort is unchecked against measurements. Its polar slab has a field that, by a PBEsol test of one ending, lowers the top's lines against the substrate's own by roughly 0.55 eV, which can be most of a shift.", "r²SCAN": 0.27, "HSE06": 0.28, "PBEsol": 0.23}, {"member": "ZrCl4", "note": "2p3/2 of surface Al bonded to 3 N, and to Cl of the species; its own record has a doubt; its sort is unchecked against measurements. Its polar slab has a field that, by a PBEsol test of one ending, lowers the top's lines against the substrate's own by roughly 0.55 eV, which can be most of a shift.", "r²SCAN": 0.3, "HSE06": 0.31, "PBEsol": 0.26}, {"member": "HfCl4", "note": "2p3/2 of surface Al bonded to 3 N, and to Cl of the species; its own record has a doubt; its sort is unchecked against measurements. Its polar slab has a field that, by a PBEsol test of one ending, lowers the top's lines against the substrate's own by roughly 0.55 eV, which can be most of a shift.", "r²SCAN": 0.32, "HSE06": 0.33, "PBEsol": 0.28}], "agreement": {"margin": 0.1, "all methods": {"on_each_member's_sign": {"agree": 4, "disagree": 0}, "on_each_pair's_order": {"agree": 3, "disagree": 0, "too_close_to_tell": 3}}, "HSE06 against r²SCAN": {"on_each_member's_sign": {"agree": 4, "disagree": 0}, "on_each_pair's_order": {"agree": 3, "disagree": 0, "too_close_to_tell": 3}, "mean_difference": 0.01, "mean_absolute_difference_as_percent_of_the_mean_size": 2.9, "mean_absolute_difference_in_changes_between_members_as_percent_of_their_mean_size": 0.0}, "PBEsol against r²SCAN": {"on_each_member's_sign": {"agree": 4, "disagree": 0}, "on_each_pair's_order": {"agree": 3, "disagree": 0, "too_close_to_tell": 3}, "mean_absolute_difference_as_percent_of_the_mean_size": 11.4, "mean_absolute_difference_in_changes_between_members_as_percent_of_their_mean_size": 0.0}}}]}